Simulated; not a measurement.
{"property": "formation energy and charge levels of a defect in a 2D semiconductor or insulator", "host": "monolayer PtSe₂ (1T)", "formula": "PtSe2", "defect": "Re on a site of Pt beside an adatom of H", "symbol": "Re_Pt–H_ad", "series": ["Atoms on a site of Pt, beside an adatom of H, in monolayer PtSe₂, with what is put in changing", "Monolayers with Re on the site of a cation beside H as an adatom, with the host changing"], "method": "Plane-wave PAW DFT in our DFT code, on a free-standing monolayer that repeats only in its plane, with no symmetry and no vibrations. r²SCAN+rVV10 made 106 rough relaxations in a cell of 36 sites at one k-point, from different sites, remade bonds, random moves and net spins, and from the lowest neutral shapes among 120 relaxations in a learned potential. The search had no starts from the learned potential PET-MAD. In 3,051 other cases its starts gave a neutral form over 0.1 eV (4% of a typical gap) below the other first starts' in 1.0%, and such a form of another defect in 2.4%. That test covered only neutral states. r²SCAN+rVV10 relaxed the lowest few at each charge in the main cell of 75 sites at Γ, and HSE06, which has no dispersion here, relaxed the lowest few of those, and each charge's shape at the next. r²SCAN+rVV10 also tried HSE06's lowest. rev-vdW-DF2 relaxed only r²SCAN+rVV10's lowest, or failing that HSE06's. Each of these three functionals has its own lattice, which is held. Forces were brought under 0.025 eV/Å. The charges from −2 to +2 were tried. The screened hybrid is a single point on HSE06's structure. It is r²SCAN with a share of exact exchange that follows the sheet's calculated screening, from 6% at short range to 100% at long range. Spin–orbit coupling is only in the values that name it, which are single points with any moment along the normal. Each listed charge's lowest state in the main cell was tested by our DFT code's search for lower electronic states. A charged cell is corrected to a lone defect by our own form of the dielectric-slab correction (after Komsa and others, Phys. Rev. X 4, 031044), with r²SCAN+rVV10's static polarisabilities and the far atoms' potentials.", "lab_check_and_known_error": "This kind missed its lab check for levels, sites and ionisation energies, and passed it for the type of doping. The levels were measured by tunnelling in Mo and W dichalcogenides on substrates, while these sheets are free, and are themselves uncertain by 0.1 to 0.35 eV. With spin–orbit shifts added, HSE06's one-electron levels missed 21 measured depths by 0.30 eV on average (14% of the gap, against a mark of 10%), mostly by being shallower, and ordered 87% of clearly different pairs rightly. Its charge transition levels missed 12 by 0.29 eV (15%), the screened hybrid's by 0.27 (14%), and both ordered only 55% rightly. HSE06 had the measured type of doping in 24 of 26 cases, and the site, shape or spin in 10 of 14, some of them measured on thicker crystals, and two hosts' ionisation energies missed by 3% on average. Before doubtful measurements were set aside those were 25 of 29, 10 of 15 and, for three hosts, 6%. No formation energy was checked against a measurement. In r²SCAN+rVV10, and mostly in Mo and W dichalcogenides, a cell about twice as large moved formation energies and levels by 0.02 eV on average (under 1% of the mean energy or gap), though a shallow carrier's can move by 0.2. In that functional VASP repeated 49 formation energies to 0.02 eV on average (0.7% of their mean size), and 99 levels to under 0.01 eV (0.3% of the gap). In 59 cases from across this kind, a search with three times the starts found an HSE06 state that was over 0.1 eV lower (4% of a typical gap) at 10 of 195 charges, by up to 0.85 eV, though at none in a Mo or W dichalcogenide.", "definitions": "A defect counts as named while its guests stay near their sites and no other atom leaves its own by most of a bond. Other defects of the same atoms, such as swaps, weren't searched in full. Charge transition levels are thermodynamic, between the lowest shapes and spins found at each charge, and include the weakly screened energy of charging a sheet in vacuum. Of the band gaps, only the screened hybrid's and G₀W₀'s have that energy too, so a level just beyond another method's edge (a negative depth) can be inside a free sheet's gap. The screened hybrid's depths can be a few tenths of an eV too large, as its gap is mostly wider than G₀W₀'s and lacks spin–orbit coupling. A substrate or a dielectric would narrow the gap, and make donors and acceptors shallower. A carrier spreads over the cell if its mean weight on the outer half of the atoms is over 60% of that on all. A charge that is only such a carrier isn't counted, and a method that doesn't hold a charge has no value for its levels. A defect that is positive at mid-gap acts as a donor, and one that is negative as an acceptor, while a neutral one may still be a deep trap. There two charges are given where a level lies within 0.1 eV, and a neutral defect's spread carrier counts as given up. The screening length is 2π times the in-plane polarisability. One-electron levels are Kohn–Sham eigenvalues above that method's valence band, aligned by the far atoms with no charge correction. They're among the ten bands on either side of the last filled one, less those that spread over the cell. Without spin or spin–orbit coupling each holds two electrons. HSE06's solid reservoirs have r²SCAN+rVV10's cells, which are scaled to its own minimum unless they hold layers, chains or molecules. In a limit that is rich in one of the host's elements, the monolayer sets the other's, and no further compound is considered. A method in which the monolayer is unstable against its elements has no such limits. Heights count from the bent sheet, and nearest atoms are in Å from the defect's middle, with z along the normal. Moments are Hirshfeld's. A small v is a vacancy.", "notes": ["HSE06 suits metals poorly, so its formation energies that rest on metallic Pt are less sure, though the levels don't rest on that. In HSE06, r²SCAN+rVV10 and rev-vdW-DF2 that metal has a cohesion of about 4.9, 6.1 and 5.9 eV an atom.", "HSE06 suits metals poorly, so its formation energies that rest on metallic Re are less sure, though the levels don't rest on that. In HSE06, r²SCAN+rVV10 and rev-vdW-DF2 that metal has a cohesion of about 6.8, 8.0 and 8.1 eV an atom.", "Re_Pt–H_ad(+2) fits the model of its charge poorly, so its correction is less sure.", "In HSE06 the level to the charge -2 lies well inside the conduction band, and isn't listed."], "host_values": {"lattice_constants_Å": {"HSE06": [3.692], "r²SCAN+rVV10": [3.684], "rev-vdW-DF2": [3.719]}, "bonds_in_HSE06_Å": {"Pt–Se": [2.5]}, "band_gap_eV": {"HSE06": 1.98, "screened hybrid": 2.47, "r²SCAN+rVV10": 1.57, "rev-vdW-DF2": 1.3, "r²SCAN+rVV10 with spin–orbit coupling": 1.4, "G₀W₀ from r²SCAN, on HSE06's structure": 2.35}, "valence_band_from_the_vacuum_eV": {"HSE06": -6.13, "screened hybrid": -6.44, "r²SCAN+rVV10": -5.95, "rev-vdW-DF2": -5.86, "r²SCAN+rVV10 with spin–orbit coupling": -5.75}, "static_screening_length_in_r²SCAN+rVV10_Å": 45.9, "formation_energy_eV_per_formula_unit": {"HSE06": -1.55, "r²SCAN+rVV10": -1.06, "rev-vdW-DF2": -0.88}}, "formation_energy_when_neutral_eV": {"from hcp Re, H₂ gas and fcc Pt": {"HSE06": 1.62, "r²SCAN+rVV10": 1.59, "rev-vdW-DF2": 1.76}, "on the two limits": "They are lower bounds, since a guest's own compounds with the host's elements may form first, which can raise them by several eV.", "Pt-rich, with Re from hcp Re and H from H₂ gas": {"HSE06": 1.62, "r²SCAN+rVV10": 1.59, "rev-vdW-DF2": 1.76}, "Se-rich, with Re from hcp Re and H from H₂ gas": {"HSE06": 0.07, "r²SCAN+rVV10": 0.52, "rev-vdW-DF2": 0.88}}, "energy_to_part_it_into_its_two_neutral_defects_eV": {"HSE06": 0.64, "r²SCAN+rVV10": 0.69, "rev-vdW-DF2": 0.9}, "charge_with_the_Fermi_level_at_mid_gap": {"HSE06": "0", "screened hybrid": "0", "r²SCAN+rVV10": "0", "rev-vdW-DF2": "0"}, "charges_stable_within_the_gap": {"HSE06": [1, 0, -1], "screened hybrid": [1, 0, -1]}, "charge_transition_levels": [{"transition": "(+2/+1)", "from_the_vacuum_eV": {"HSE06": -6.47, "screened hybrid": -6.44, "r²SCAN+rVV10": -6.34, "rev-vdW-DF2": -5.95, "r²SCAN+rVV10 with spin–orbit coupling": -6.32}, "above_the_valence_band_eV": {"HSE06": -0.34, "screened hybrid": 0.0, "r²SCAN+rVV10": -0.39, "rev-vdW-DF2": -0.09, "r²SCAN+rVV10 with spin–orbit coupling": -0.57}, "below_the_conduction_band_eV": {"HSE06": 2.32, "screened hybrid": 2.47, "r²SCAN+rVV10": 1.96, "rev-vdW-DF2": 1.4, "r²SCAN+rVV10 with spin–orbit coupling": 1.96}}, {"transition": "(+1/0)", "from_the_vacuum_eV": {"HSE06": -5.92, "screened hybrid": -5.98, "r²SCAN+rVV10": -5.99, "rev-vdW-DF2": -6.18, "r²SCAN+rVV10 with spin–orbit coupling": -5.98}, "above_the_valence_band_eV": {"HSE06": 0.21, "screened hybrid": 0.46, "r²SCAN+rVV10": -0.04, "rev-vdW-DF2": -0.32, "r²SCAN+rVV10 with spin–orbit coupling": -0.23}, "below_the_conduction_band_eV": {"HSE06": 1.77, "screened hybrid": 2.01, "r²SCAN+rVV10": 1.62, "rev-vdW-DF2": 1.62, "r²SCAN+rVV10 with spin–orbit coupling": 1.62}}, {"transition": "(0/-1)", "from_the_vacuum_eV": {"HSE06": -4.46, "screened hybrid": -4.47, "r²SCAN+rVV10": -4.48, "rev-vdW-DF2": -4.65, "r²SCAN+rVV10 with spin–orbit coupling": -4.49}, "above_the_valence_band_eV": {"HSE06": 1.67, "screened hybrid": 1.97, "r²SCAN+rVV10": 1.47, "rev-vdW-DF2": 1.21, "r²SCAN+rVV10 with spin–orbit coupling": 1.26}, "below_the_conduction_band_eV": {"HSE06": 0.31, "screened hybrid": 0.5, "r²SCAN+rVV10": 0.11, "rev-vdW-DF2": 0.09, "r²SCAN+rVV10 with spin–orbit coupling": 0.14}}], "agreement_of_the_methods": "HSE06, r²SCAN+rVV10 and rev-vdW-DF2 agree on the sign of the formation energy from the elements, and span 0.17 eV, or 10% of the largest. HSE06, screened hybrid, r²SCAN+rVV10 and rev-vdW-DF2 agree on its charge at mid-gap. From the vacuum, the 4 functionals' (+2/+1) levels span 0.52 eV, or 26% of HSE06's gap. From the vacuum, the 4 functionals' (+1/0) levels span 0.26 eV, or 13% of HSE06's gap. From the vacuum, the 4 functionals' (0/-1) levels span 0.19 eV, or 10% of HSE06's gap.", "states": [{"charge": 2, "method": "HSE06", "net_spin_μB": 0, "structure": "One Re lies 0.41 Å along the normal and 0.66 Å sideways from a site of Pt, with 5 Se at 2.31, 2.46 (×2) and 2.48 (×2) Å and 2 Pt at 3.12 Å. From it, that site's other neighbours are 1 Se at 3.66 Å. One H lies 1.26 Å beyond the sheet's outer plane of atoms, leaning from its nearest atom, with 1 Se at 1.48 Å. The sheet bends by 0.2 Å across the cell. The Re and the H are 5.12 Å apart.", "Bader_charges_e": ["Re +0.88", "H -0.05"], "one_electron_levels_in_the_gap_eV": {"HSE06": ["0.01: filled, 54% on Se, 31% on Re, 15% on Pt", "1.10: empty, 58% on Se, 21% on Re, 20% on Pt", "1.58: empty, 57% on Se, 28% on Pt, 15% on Re"], "r²SCAN+rVV10 with spin–orbit coupling": ["0.08 (×2): filled", "0.53 (×2): empty", "0.92 (×2): empty", "1.24 (×2): empty"]}, "charge_correction_eV": 2.97, "nearest_atoms": ["Re 1.77 1.02 -0.42", "H -1.77 -1.02 2.67", "Se -0.83 -0.48 1.67", "Se 1.21 -1.28 -1.13", "Se -0.50 1.69 -1.13", "Se 3.35 1.93 -1.86", "Se 3.03 -0.26 1.25", "Se 1.29 2.76 1.25", "Se -2.49 -3.61 1.38", "Se -4.37 -0.35 1.38", "Pt -0.67 -2.48 0.16", "Pt -2.48 0.66 0.16", "Pt 4.87 0.72 -0.16", "Pt 3.06 3.85 -0.16", "Pt -0.62 3.87 0.07", "Pt 3.04 -2.47 0.07"], "next_states_found": [{"higher_by_eV": {"HSE06": 0.19}, "net_spin_μB": 0, "structure": "One Re lies 0.41 Å along the normal and 0.65 Å sideways from a site of Pt, with 5 Se at 2.31 and 2.47 (×4) Å and 2 Pt at 3.13 Å. From it, that site's other neighbours are 1 Se at 3.96 Å. One H lies 1.68 Å along the normal and 1.14 Å sideways from a site of Pt, with 1 Se at 1.47 Å. The sheet bends by 0.2 Å across the cell. The Re and the H are 2.84 Å apart."}, {"higher_by_eV": {"HSE06": 0.29}, "net_spin_μB": 2, "structure": "One Re lies 0.08 Å along the normal and 0.42 Å sideways from a site of Pt, with 6 Se at 2.39, 2.45, 2.54, 2.57, 2.60 and 2.71 Å and 1 Pt at 3.15 Å. One H lies 1.37 Å beyond the sheet's outer plane of atoms, in line with a site of Se along the normal, with 1 Se at 1.48 Å. The Re and the H are 3.72 Å apart."}]}, {"charge": 1, "method": "HSE06", "net_spin_μB": 3, "structure": "One Re lies 0.20 Å sideways from a site of Pt, with 6 Se at 2.46, 2.53 (×2), 2.58 (×2) and 2.62 Å. One H lies 1.39 Å beyond the sheet's outer plane of atoms, in line with a site of Se along the normal, with 1 Se at 1.48 Å. The Re and the H are 3.69 Å apart.", "largest_moments_μB": ["Re 2.20", "Se 0.06", "Se 0.06", "Se 0.06"], "Bader_charges_e": ["Re +1.09", "H -0.02"], "one_electron_levels_in_the_gap_eV": {"HSE06": ["1.87: up, empty, 58% on Se, 37% on Pt", "1.61: down, empty, 43% on Se, 33% on Re, 23% on Pt", "1.73 (×2): down, empty, 44% on Se, 31% on Re, 24% on Pt", "1.92: down, empty, 58% on Se, 37% on Pt"], "r²SCAN+rVV10 with spin–orbit coupling": ["0.06: filled", "0.94: empty", "1.05: empty", "1.17: empty", "1.26: empty", "1.30: empty", "1.37: empty"]}, "charge_correction_eV": 0.77, "nearest_atoms": ["Re 1.07 0.62 -0.03", "H -1.07 -0.62 2.71", "Se -0.93 -0.53 1.24", "Se 2.82 1.63 -1.42", "Se 0.90 -1.62 -1.30", "Se -0.95 1.59 -1.30", "Se 0.93 2.71 1.38", "Se 2.81 -0.55 1.39", "Pt -0.96 -2.71 0.05", "Pt -2.83 0.53 0.05", "Pt 4.61 0.53 -0.02", "Pt 2.76 3.73 -0.02", "Pt 2.75 -2.68 0.03", "Pt -0.94 3.72 0.03", "Se -2.80 -3.77 1.34", "Se -4.67 -0.54 1.34"], "next_states_found": [{"higher_by_eV": {"HSE06": 0.27}, "net_spin_μB": 1, "structure": "One Re lies 0.35 Å along the normal and 0.69 Å sideways from a site of Pt, with 5 Se at 2.32, 2.46 (×2) and 2.52 (×2) Å and 2 Pt at 3.07 Å. From it, that site's other neighbours are 1 Se at 3.63 Å. One H lies 1.22 Å beyond the sheet's outer plane of atoms, leaning from its nearest atom, with 1 Se at 1.48 Å. The sheet bends by 0.2 Å across the cell. The Re and the H are 5.10 Å apart."}, {"higher_by_eV": {"HSE06": 0.3}, "net_spin_μB": 1, "structure": "One Re lies 0.34 Å along the normal and 0.32 Å sideways from a site of Pt, with 1 H at 1.63 Å, 6 Se at 2.46, 2.48, 2.54, 2.57, 2.62 and 2.69 Å and 1 Pt at 3.24 Å. One H lies 1.94 Å along the normal and 0.65 Å sideways from a site of Pt, with 1 Re at 1.63 Å. The Re and the H are 1.64 Å apart."}]}, {"charge": 0, "method": "HSE06", "net_spin_μB": 2, "structure": "One Re lies 0.37 Å along the normal from a site of Pt, with 1 H at 1.62 Å and 6 Se at 2.53 (×3) and 2.60 (×3) Å. One H lies 2.00 Å along the normal from a site of Pt, with 1 Re at 1.62 Å. The Re and the H are 1.62 Å apart.", "largest_moments_μB": ["Re 1.53"], "Bader_charges_e": ["Re +1.09", "H -0.12"], "one_electron_levels_in_the_gap_eV": {"HSE06": ["1.67 (×2): down, empty, 40% on Se, 34% on Re, 21% on Pt"], "r²SCAN+rVV10 with spin–orbit coupling": ["0.06 (×2): filled", "0.92: empty", "1.08: empty"]}, "nearest_atoms": ["Re 0.00 0.00 0.49", "H 0.00 0.00 2.11", "Se 1.77 1.02 -1.12", "Se -1.77 1.02 -1.12", "Se 0.00 -2.05 -1.12", "Se 2.01 -1.16 1.50", "Se -2.01 -1.16 1.50", "Se 0.00 2.32 1.50", "Pt -1.85 3.22 0.08", "Pt 1.86 -3.21 0.08", "Pt 3.71 -0.01 0.08", "Pt 1.85 3.22 0.08", "Pt -1.86 -3.21 0.08", "Pt -3.71 -0.01 0.08"], "next_states_found": [{"higher_by_eV": {"HSE06": 0.69}, "net_spin_μB": 2, "structure": "One Re lies 0.08 Å sideways from a site of Pt, with 6 Se at 2.51 (×2), 2.53 (×2) and 2.57 (×2) Å. One H lies 1.36 Å beyond the sheet's outer plane of atoms, in line with a site of Se along the normal, with 1 Se at 1.49 Å. The Re and the H are 3.61 Å apart."}]}, {"charge": -1, "method": "HSE06", "net_spin_μB": 1, "structure": "One Re lies 0.42 Å along the normal from a site of Pt, with 1 H at 1.62 Å and 6 Se at 2.50 (×3) and 2.62 (×3) Å. One H lies 2.04 Å along the normal and 0.06 Å sideways from a site of Pt, with 1 Re at 1.62 Å. The Re and the H are 1.62 Å apart.", "largest_moments_μB": ["Re 0.79"], "Bader_charges_e": ["Re +0.95", "H -0.16"], "one_electron_levels_in_the_gap_eV": {"HSE06": ["0.38: up, filled, 57% on Se, 26% on Re, 14% on Pt", "0.67: up, filled, 43% on Se, 39% on Re, 13% on Pt", "0.01: down, filled, 83% on Se, 11% on Pt", "0.96: down, filled, 43% on Re, 38% on Se, 14% on Pt, 5% on H", "1.88: down, empty, 49% on Se, 29% on Pt, 19% on Re"], "r²SCAN+rVV10 with spin–orbit coupling": ["0.38: filled", "0.60: filled", "0.84: filled", "1.17: empty"]}, "charge_correction_eV": 0.75, "nearest_atoms": ["Re 0.00 -0.04 0.52", "H 0.00 0.04 2.14", "Se 1.76 1.01 -1.11", "Se -1.77 1.01 -1.11", "Se 0.00 -2.08 -1.11", "Se 0.00 2.28 1.43", "Se 2.00 -1.19 1.48", "Se -2.00 -1.19 1.48", "Pt 3.70 -0.03 0.07", "Pt -3.70 -0.03 0.08", "Pt -1.85 3.21 0.06", "Pt 1.84 3.21 0.06", "Pt 1.86 -3.23 0.07", "Pt -1.87 -3.23 0.07"]}], "lowest_neutral_shapes_of_the_search": [{"method": "r²SCAN+rVV10, roughly, in the small cell", "above_the_lowest_eV": 0.0, "net_spin_μB": 2, "structure": "One Re lies 0.39 Å along the normal from a site of Pt, with 1 H at 1.62 Å and 6 Se at 2.52 (×3) and 2.61 (×3) Å. One H lies 2.01 Å along the normal from a site of Pt, with 1 Re at 1.62 Å. The Re and the H are 1.62 Å apart."}, {"method": "r²SCAN+rVV10, roughly, in the small cell", "above_the_lowest_eV": 0.59, "net_spin_μB": 2, "structure": "One Re lies 0.17 Å sideways from a site of Pt, with 6 Se at 2.50, 2.55 (×3) and 2.59 (×2) Å. One H lies 1.19 Å beyond the sheet's outer plane of atoms, leaning from its nearest atom, with 1 Se at 1.50 Å. Of the host's atoms, these have drawn apart: Pt–Se from 2.51 to 3.10 Å. The Re and the H are 3.13 Å apart."}, {"method": "r²SCAN+rVV10, roughly, in the small cell", "above_the_lowest_eV": 0.72, "net_spin_μB": 2, "structure": "One Re lies 0.11 Å sideways from a site of Pt, with 6 Se at 2.48, 2.52 (×2), 2.55 (×2) and 2.57 Å. One H lies 1.38 Å beyond the sheet's outer plane of atoms, leaning from its nearest atom, with 1 Se at 1.49 Å. The Re and the H are 3.67 Å apart."}, {"method": "r²SCAN+rVV10, roughly, in the small cell", "above_the_lowest_eV": 0.87, "net_spin_μB": 0, "structure": "One Re lies 0.46 Å sideways from a site of Pt, with 6 Se at 2.40, 2.45, 2.56 (×2), 2.60 and 2.71 Å and 2 Pt at 3.19 and 3.26 Å. One H lies 1.10 Å beyond the sheet's outer plane of atoms, leaning from its nearest atom, with 1 Se at 1.51 Å. Of the host's atoms, these have drawn apart: Pt–Se from 2.51 to 3.02 Å. The Re and the H are 3.14 Å apart."}], "run_times": ["r²SCAN+rVV10 single point in our DFT code (36 atoms): 16 s on 4 vCPUs (AMD EPYC).", "r²SCAN+rVV10 rough relaxations of the search, up to eight in turn, in our DFT code, 20 runs (37 atoms): 80 to 2,880 s each on 4 vCPUs (AMD EPYC 9755).", "relaxations with a learned potential, and not DFT (37 atoms): 3 s on one shared H100.", "r²SCAN+rVV10 single point in our DFT code, 7 runs (75 to 76 atoms): 33 to 233 s each on 16 vCPUs (AMD EPYC, AMD EPYC 9755, Intel Xeon 6975P-C).", "r²SCAN+rVV10 relaxation in our DFT code, 11 runs (76 atoms): 100 to 438 s each on 16 vCPUs (AMD EPYC 9755, Intel Xeon 6975P-C).", "HSE06 single point in our DFT code (75 atoms): 195 s on 16 vCPUs (AMD EPYC).", "HSE06 relaxation in our DFT code, 12 runs (76 atoms): 14 to 49 s each on one H100.", "HSE06 search for a lower electronic state in our DFT code, 5 runs (76 atoms): 34 to 69 s each on one H100.", "r²SCAN+rVV10 search for a lower electronic state in our DFT code, 6 runs (76 atoms): 282 to 1,055 s each on 16 vCPUs (AMD EPYC 9755, Intel Xeon 6975P-C).", "screened hybrid single point in our DFT code (75 atoms): 23 s on one H200.", "screened hybrid single point with a search for a lower electronic state in our DFT code, 5 runs (76 atoms): 43 to 111 s each on one H100.", "rev-vdW-DF2 single point in our DFT code (75 atoms): 33 s on 16 vCPUs (AMD EPYC).", "rev-vdW-DF2 relaxation with a search for a lower electronic state in our DFT code, 5 runs (76 atoms): 102 to 705 s each on 16 vCPUs (AMD EPYC 9755).", "r²SCAN+rVV10 spin–orbit single point in our DFT code (75 atoms): 12 s on one H100.", "r²SCAN+rVV10 spin–orbit single point with a search for a lower electronic state in our DFT code, 5 runs (76 atoms): 19 to 42 s each on one H100."]}